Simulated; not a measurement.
{"formula": "Sr3Pt2O6", "space_group": "C2/c", "property": "Seebeck coefficient against doping and temperature", "of": {"carriers": "holes"}, "method": {"name": "Boltzmann equation at a constant relaxation time, on r²SCAN's bands with spin–orbit coupling", "program": "The DFT code and BoltzTraP2 26.3.1", "known_error": "In our only tests with gaps over 1 eV in r²SCAN, on three oxides and TiCoSb, whose gaps reach 2.2 eV, it fell short of all 14 measured coefficients, typically by a third."}, "notes": ["BoltzTraP2 interpolated the bands from 158 k-points that symmetry leaves distinct, and misses further points near the edges by about 1 meV.", "Each mass is that of one parabolic band with as many holes and the same conductivity or Seebeck coefficient.", "The values without an axis are for grains of all orientations side by side. In so low a symmetry the axes are the conductivity's principal ones, which are found anew at each doping and temperature.", "While one sign of carrier conducts, the coefficient depends on how the relaxation time changes with energy, and not on its length. The second set of values has scattering in proportion to the density of states, which in doped crystals missed measurements by more, nearly always falling short, and sometimes had the wrong sign.", "Doping only moves the Fermi level in the static crystal's bands, which is crude at 10²¹ per cm³. Phonon drag and polarons are left out, and whether the crystal can be so doped or so heated isn't calculated.", "The remaining notes are on the crystal's structure and ground state.", "In our tests on compounds of Rh, Ir, Pd, Pt or Au with oxygen or a halogen, the gap in r²SCAN was typically 30 to 50% narrower than HSE06's, which may itself be too wide."], "caution": "Some of these results are doubtful; see the notes after them.", "values": {"net_doping_per_cm3": [1e+18, 1e+19, 1e+20, 1e+21], "seebeck_coefficient_microvolt_per_K": {"300 K": [699, 501, 305, 118], "600 K": [763, 565, 366, 169], "900 K": [799, 601, 402, 205]}, "seebeck_coefficient_with_scattering_by_density_of_states_microvolt_per_K": {"300 K": [626, 428, 233, 64], "600 K": [725, 527, 330, 144], "900 K": [778, 580, 382, 191]}, "seebeck_coefficient_by_axis_microvolt_per_K": {"best conducting": {"300 K": [708, 509, 313, 124], "600 K": [772, 573, 375, 178], "900 K": [808, 610, 411, 214]}, "second": {"300 K": [683, 484, 288, 98], "600 K": [736, 537, 338, 136], "900 K": [765, 566, 368, 166]}, "third": {"300 K": [679, 481, 286, 109], "600 K": [752, 554, 356, 160], "900 K": [786, 588, 389, 191]}}, "conductivity_over_relaxation_time_1e18_per_ohm_m_s": {"300 K": [0.0047, 0.047, 0.46, 3.6], "600 K": [0.0027, 0.027, 0.26, 2.3], "900 K": [0.0019, 0.019, 0.19, 1.7]}, "conductivity_over_relaxation_time_by_axis_1e18_per_ohm_m_s": {"best conducting": {"300 K": [0.0097, 0.097, 0.95, 7.8], "600 K": [0.0059, 0.059, 0.58, 5.1], "900 K": [0.0044, 0.044, 0.44, 4.0]}, "second": {"300 K": [0.0032, 0.032, 0.31, 2.2], "600 K": [0.0016, 0.015, 0.15, 1.2], "900 K": [0.00096, 0.0096, 0.094, 0.8]}, "third": {"300 K": [0.0013, 0.013, 0.12, 0.85], "600 K": [0.00065, 0.0065, 0.064, 0.53], "900 K": [0.00044, 0.0044, 0.044, 0.38]}}, "fermi_level_below_the_valence_band_top_eV": {"300 K": [-0.15, -0.09, -0.03, 0.04], "600 K": [-0.37, -0.25, -0.13, 0.0], "900 K": [-0.6, -0.42, -0.24, -0.05]}, "conductivity_mass_in_electron_masses": {"300 K": [5.9, 6.0, 6.1, 7.8], "600 K": [10, 10, 11, 12], "900 K": [15, 15, 15, 16]}, "seebeck_mass_in_electron_masses": {"300 K": [4.9, 4.9, 4.9, 4.4], "600 K": [4.0, 4.0, 4.0, 3.7], "900 K": [3.6, 3.6, 3.5, 3.3]}, "highest_power_factor_over_relaxation_time_1e10_W_per_m_K2_s": {"300 K": 6.2, "600 K": 6.7, "900 K": 7.3}, "doping_at_that_power_factor_per_cm3": {"300 K": 4e+20, "600 K": 7e+20, "900 K": 1e+21}, "seebeck_coefficient_at_that_power_factor_microvolt_per_K": {"300 K": 182, "600 K": 196, "900 K": 205}, "gap_of_these_bands_eV": 2.21}, "structure": {"cell": {"a": 9.511, "b": 9.869, "c": 6.77, "beta": 90.96}, "sites": [["Sr", "4e", 0, 0.5913, 0.25], ["Sr", "8f", 0.1826, 0.075, 0.6258], ["Pt", "4c", 0.25, 0.25, 0], ["Pt", "4e", 0, 0.1804, 0.25], ["O", "8f", 0.054, 0.1737, 0.9585], ["O", "8f", 0.1574, 0.4324, 0.0636], ["O", "8f", 0.2148, 0.1849, 0.28]], "relaxed_in": "r²SCAN", "starting_structure": "a guess, made by putting other elements into another crystal's structure, and relaxing or resizing it with learned potentials"}, "ground_state": {"method": "r²SCAN", "program": "dft", "energy_above_hull_meV_per_atom": 0, "magnetic_order": "none"}, "notes_on_the_results": {"notes": ["The holes are so heavy that they may hop rather than move in bands, which the calculation assumes.", "The bands have a gap of 2.21 eV, against a gap of 2.24 eV without spin–orbit coupling.", "Within 0.3 eV of their top, the valence bands have maxima at Γ (one valley) and at the zone-boundary point k = (0, 1, 0.5) (one valley, 0.16 eV lower). Here k is in the reciprocal axes of the conventional cell. Valleys with a barrier of under 15 meV between them count as one.", "The highest power factor is sought among the dopings of 10¹⁷ to 10²¹ per cm³ that give the coefficient the carriers' own sign, and leave the Fermi level within 0.5 eV of the gap. At 900 K it is still rising at one of those limits."]}, "run_times": {"this_property": ["r²SCAN+SOC single point with band energies, 2 runs (22 atoms, 32 k-points): 21 s (bands at 44 k-points) and 3.9 min (bands at 150 k-points) on 16 vCPUs.", "BoltzTraP2, band interpolation and Boltzmann transport (22 atoms, 15 bands, 158 irreducible k-points): 4 s on 4 vCPUs (AMD EPYC).", "BoltzTraP2, band interpolation and search for valleys (22 atoms, 15 bands, 158 irreducible k-points): 3 s on 4 vCPUs (AMD EPYC).", "Together these used 68 vCPU-minutes."]}}